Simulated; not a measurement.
{"capacitor": "A film of polar (Pca2₁) Hf₀.₅Zr₀.₅O₂ (001), 8 cation planes thick, at the polar bulk's lattice, between Si-ended CoSi₂(001) electrodes, with 1/2 H added for each outermost cation at the top face", "model": "It's a periodic stack at 0 K, which starts as one domain with abrupt, coherent interfaces, though the search may move their outermost anions. One slab of the electrode joins the film's top to the next image's bottom, which shorts the capacitor. The cell's area is 26.4 Å², each plane has 2 of the film's cations, and the electrodes are strained onto it. The alloy is one ordered arrangement, with the same composition in every layer, so its gap can differ from a random alloy's. Unless a change is named, the film starts stoichiometric, with each face ending in half of a plane of O, one for each outermost cation. Polarisation is counted from the cubic fluorite's, with every O kept between its two planes of cations.", "method": "Plane-wave PAW DFT in VASP 6.6.1 at 520 eV, with 6 irreducible k-points, Gaussian smearing of 0.15 eV and no spin. For each face the learned potential PET-MAD proposed structures, from a basin-hopping search of the registry and the outermost atoms' places, at one orientation of the electrode. Where it found several low ones, they were ranked by three DFT steps each, in a film of 6 cation planes whose middle was held as in the bulk. The whole stack's atoms and its third cell vector were then relaxed in r²SCAN+rVV10, with PET-MAD proposing the steps. Every other method is a single point on that structure. A barrier is the distance from the Fermi level to the film's band edge, extrapolated to its outermost cations along the straight line of the electrostatic potential at its middle's atoms, whose slope is the field. In a polar (001) fluorite that line is fitted with a tail from each face, which falls to 31% a plane, so its field is the one that the middle would have without the faces' distortions. r²SCAN+rVV10's edges are those of a crystal that repeats the film's middle, on a Γ-centred mesh and without spin–orbit coupling. Each other method's edges are those, moved by its difference from r²SCAN+rVV10 in the bulk. r²SCAN+rVV10, PBEsol, LDA and RPBE, whose gaps are too small, are each self-consistent in the whole stack, as is TASK, whose gap is wider. The values with HSE06's edges keep r²SCAN+rVV10's potential and Fermi level in the stack. The polarisation is the Berry phase of the crystal that repeats the middle, and the displacement field adds the electrons' response to the film's field, by PBEsol's optical permittivity. A layer's offset is null where it lacks a fifth or more of the bulk's anions. A contact is a pair within 1.2 times the sum of its covalent radii, and isn't a bond where anions lie between two metals.", "known_errors": "These ideal interfaces miss our marks against measured ones, which are rough, oxidised and full of defects. Our 52 barriers with HSE06's edges are a mean of 0.6 eV (28%) off, counting three that we couldn't calculate as wholly wrong, and their changes between electrodes 0.47 eV (94%), with 71% of signs right. In GaN the Fermi level always came out too near the valence band, by up to 1.2 eV. In our own tests, HSE06 in the whole stack differed from its edges alone by a mean of 0.15 eV, and by up to 0.7 (25%). An electrode twice as thick moved two stacks' barriers by up to 0.07 eV (3%), and Quantum ESPRESSO matched VASP's PBEsol barriers to a mean of 0.01 eV (under 1%). The barriers' changes on switching also miss our mark. Eight are a mean of 0.7 eV (130%) from measured ones, which is worse than guessing no change. SrRuO₃'s screening length on BaTiO₃ is 2.1 and 3.4 times two measured ones. An electrode twice as thick moved two stacks' changes by 0.05 eV (14 and 10%). The four built-in voltages that we checked against measurements were a mean of 1.3 V (about 190%) off, and two had the wrong sign. These energies have no measured values to be checked against. Faces of nearly the same energy can have very different barriers, and the search can miss a lower one. Between HfO₂, Hf₀.₅Zr₀.₅O₂ and ZrO₂ on one electrode, beyond the usual shift between those films, 30% of the barriers differed by over 0.25 eV (14% of their mean), and the worst by 2.5 eV, which can reverse the change on switching. So such a difference may come from the face that was found, and not from the film or electrode.", "numerical_checks": {"polarised_upwards": "The relaxation took 6 DFT points, and left a largest force of 0.016 eV/Å. With the faces' tails fitted, r²SCAN+rVV10's voltage across the film, as the top's barrier less the bottom's, is -0.48 V, where a plain line gives -0.53. A single point with spin ended with no moment over 0.05 µB. A finer k-mesh moves PBEsol's barriers by up to 0.042 eV (1.0% of its gap), and the voltage across the film from -0.377 to -0.329 V (by 13%).", "polarised_downwards": "The relaxation took 5 DFT points, and left a largest force of 0.029 eV/Å. With the faces' tails fitted, r²SCAN+rVV10's voltage across the film, as the top's barrier less the bottom's, is -0.14 V, where a plain line gives -0.06. A single point with spin ended with no moment over 0.05 µB. A finer k-mesh moves PBEsol's barriers by up to 0.008 eV (0.2% of its gap), and the voltage across the film from -0.157 to -0.162 V (by 3%)."}, "doubts": ["The electrode is strained by up to 5.1%."], "the_film's_bulk": {"lattice": "stress-free", "atoms_in_its_cell": 12, "that_cell's_r²SCAN+rVV10_edges_A": [5.245, 5.035, 5.057], "angles_deg": [90.0, 90.0, 90.0], "gaps_eV": {"r²SCAN+rVV10": 4.59, "PBEsol": 4.03, "LDA": 3.97, "RPBE": 4.14, "TASK": 5.33, "HSE06": 5.75}, "the_polar_phase's_r²SCAN+rVV10_polarisation_across_the_film_uC_per_cm2": 54.7, "its_PBEsol_optical_permittivity": 5.22}, "the_electrodes": {"crystal": "fluorite-type CoSi₂", "face": "Si-ended CoSi₂(001)", "r²SCAN+rVV10_bulk_a_b_c_A": [5.307, 5.307, 5.307], "principal_strains_to_fit_the_film_percent": [-1.2, -5.1], "atomic_planes": 7, "atoms_in_its_first_plane": {"Si": 4}}, "on_switching": {"about": "Each polarity has its own lowest interfaces, so these include any change in their bonding or registry, which a real electrode may not follow. The effective screening length is ε₀ times the barrier's change over the displacement field's, and is negative where that bonding outweighs the imperfect screening.", "the_bottom_electrode": {"electron_barrier_with_the_polarisation_pointing_away_less_towards_it_eV": {"r²SCAN+rVV10": -0.06, "PBEsol": -0.08, "LDA": -0.08, "RPBE": -0.07, "TASK": -0.1, "the_methods_agree_in_sign": "yes", "PBEsol_on_a_finer_k-mesh": -0.08}, "r²SCAN+rVV10_effective_screening_length_A": -0.005}, "the_top_electrode": {"electron_barrier_with_the_polarisation_pointing_away_less_towards_it_eV": {"r²SCAN+rVV10": 0.41, "PBEsol": 0.3, "LDA": 0.26, "RPBE": 0.34, "TASK": 0.51, "the_methods_agree_in_sign": "yes", "PBEsol_on_a_finer_k-mesh": 0.25}, "r²SCAN+rVV10_effective_screening_length_A": 0.034}, "built-in_voltage_as_the_top's_electron_barrier_less_the_bottom's_interpolated_to_no_displacement_field_V": {"r²SCAN+rVV10": -0.32, "PBEsol": -0.28, "LDA": -0.27, "RPBE": -0.29, "TASK": -0.36, "the_methods_agree_in_sign": "yes"}, "mean_of_the_two_electron_barriers_upwards_less_downwards_eV": {"r²SCAN+rVV10": -0.23, "PBEsol": -0.19, "LDA": -0.17, "RPBE": -0.21, "TASK": -0.31, "the_methods_agree_in_sign": "yes"}, "energy_polarised_upwards_less_downwards_J_per_m2": {"r²SCAN+rVV10": 0.55, "PBEsol": 0.5, "LDA": 0.5, "RPBE": 0.49, "the_methods_agree_in_sign": "yes", "PBEsol_on_a_finer_k-mesh": 0.49}, "r²SCAN+rVV10_voltage_on_the_top_electrode_that_would_make_both_equally_stable_to_first_order_V": -0.52}, "what_the_change_does": {"about": "These are against the same capacitor with no change. The changed face was searched afresh, so they include any change in its reconstruction or registry, which can outweigh a small change's own effect. The H comes from H₂ at 0 K, with no zero-point energy or correction of the molecule's binding.", "without_the_change": "It stays polar, with 101% of the bulk's polarisation across its middle.", "polarised_upwards": {"outcome": "It stays polar, with 92% of the bulk's polarisation across its middle.", "shift_of_the_top's_electron_barrier_eV": {"r²SCAN+rVV10": -0.53, "PBEsol": -0.45, "LDA": -0.42, "RPBE": -0.48, "TASK": -0.63, "the_methods_agree_in_sign": "yes"}, "energy_of_the_change_eV_for_each_atom_added": {"r²SCAN+rVV10": 0.38, "PBEsol": 0.35, "LDA": 0.22, "RPBE": 0.57, "the_methods_agree_in_sign": "yes", "PBEsol_on_a_finer_k-mesh": 0.36}}, "polarised_downwards": {"outcome": "It stays polar, with 102% of the bulk's polarisation across its middle.", "shift_of_the_top's_electron_barrier_eV": {"r²SCAN+rVV10": -0.16, "PBEsol": -0.17, "LDA": -0.17, "RPBE": -0.16, "TASK": -0.12, "the_methods_agree_in_sign": "yes"}, "energy_of_the_change_eV_for_each_atom_added": {"r²SCAN+rVV10": -0.53, "PBEsol": -0.48, "LDA": -0.6, "RPBE": -0.24, "the_methods_agree_in_sign": "yes", "PBEsol_on_a_finer_k-mesh": -0.45}}}, "polarised_upwards": {"outcome": "It stays polar, with 92% of the bulk's polarisation across its middle.", "between_the_outermost_cation_planes_A": 17.73, "barriers_at_the_bottom_and_top_eV": {"HSE06's edges on r²SCAN+rVV10's line-up": {"for_electrons": [1.89, 1.4], "for_holes": [3.86, 4.34]}, "r²SCAN+rVV10": {"for_electrons": [1.46, 0.98], "for_holes": [3.12, 3.6]}, "PBEsol": {"for_electrons": [1.21, 0.83], "for_holes": [2.8, 3.18]}, "LDA": {"for_electrons": [1.14, 0.79], "for_holes": [2.82, 3.17]}, "RPBE": {"for_electrons": [1.29, 0.87], "for_holes": [2.84, 3.26]}, "TASK": {"for_electrons": [1.8, 1.25], "for_holes": [3.52, 4.07]}, "PBEsol_on_a_finer_k-mesh": {"for_electrons": [1.2, 0.87], "for_holes": [2.81, 3.14]}}, "upward_field_in_the_film_MV_per_cm": {"r²SCAN+rVV10": -2.7, "PBEsol": -2.1, "LDA": -2.0, "RPBE": -2.4, "TASK": -3.1}, "r²SCAN+rVV10_in_the_middle": {"upward_polarisation_of_its_structure_at_no_field_uC_per_cm2": 50.3, "upward_displacement_field_uC_per_cm2": 49.0, "strain_across_the_film_percent": 0.1}, "r²SCAN+rVV10_cation_planes_from_the_bottom": {"height_A": [0.0, 2.52, 5.06, 7.59, 10.12, 12.65, 15.17, 17.73], "cations'_offset_above_their_layer's_anions_A": [null, 0.27, 0.27, 0.27, 0.27, 0.27, 0.26, null], "that_offset_in_the_bulk_A": [0.29, 0.29, 0.29, 0.29, 0.29, 0.29, 0.29, 0.29], "states_at_the_Fermi_level_per_eV_and_cation": [0.065, 0.0071, 0.00026, 2.1e-05, 5.1e-05, 0.00041, 0.0067, 0.093], "cations'_mean_Bader_charge_e": [2.58, 2.67, 2.67, 2.67, 2.67, 2.67, 2.66, 2.36]}, "r²SCAN+rVV10_interfaces": {"bottom": {"outermost_cations_to_the_electrode's_first_plane_A": 2.83, "that_plane's_buckling_A": 0.11, "outermost_non-metals'_heights_beyond_those_cations_A": {"O": [1.2, 1.21]}, "contacts_from_the_film_to_the_electrode": [{"pair": "O–Si", "per_nm2": 7.6, "shortest_and_mean_A": [1.68, 1.68]}, {"pair": "Zr–Si", "per_nm2": 11.4, "shortest_and_mean_A": [3.13, 3.3]}, {"pair": "Hf–Si", "per_nm2": 11.4, "shortest_and_mean_A": [3.2, 3.3]}], "Bader_charge_of_the_electrode's_nearer_half_e_per_nm2": 3.91, "outermost_non-metals'_mean_Bader_charges_e": {"O": -1.5}, "search": "Of 192 structures relaxed on PET-MAD, no other was distinct and low enough to try in DFT."}, "top": {"outermost_cations_to_the_electrode's_first_plane_A": 2.44, "that_plane's_buckling_A": 0.26, "outermost_non-metals'_heights_beyond_those_cations_A": {"H": [1.01], "O": [0.68, 0.69]}, "contacts_from_the_film_to_the_electrode": [{"pair": "H–Si", "per_nm2": 3.8, "shortest_and_mean_A": [1.59, 1.59]}, {"pair": "O–Si", "per_nm2": 7.6, "shortest_and_mean_A": [1.74, 1.74]}, {"pair": "Hf–Si", "per_nm2": 15.1, "shortest_and_mean_A": [2.85, 3.05]}, {"pair": "Zr–Si", "per_nm2": 15.1, "shortest_and_mean_A": [2.9, 3.04]}], "Bader_charge_of_the_electrode's_nearer_half_e_per_nm2": 4.3, "outermost_non-metals'_mean_Bader_charges_e": {"H": -0.73, "O": -1.49}, "search": "PET-MAD relaxed 192 structures, and DFT tried 4. In J/m² over the chosen one they had 0.21, 0.00, 0.13, 0.18 in r²SCAN+rVV10, roughly, and -0.03, 0.00, 0.01, 0.07 on PET-MAD."}}, "r²SCAN+rVV10_structure": {"formula": "O32Zr8Hf8H1Si16Co6", "cell_A": [[0.002, 5.035, 0.0], [-5.245, 0.0, 0.0], [0.181, 2.481, 31.192]], "atoms_x_y_z_A": "Si -3.79 3.85 -5.59; Si -1.17 3.84 -5.58; Si -1.16 1.32 -5.53; Si -3.78 1.34 -5.52; Co -5.10 2.63 -4.12; Co -2.48 0.03 -4.12; Si -1.27 3.75 -2.88; Si -3.92 3.99 -2.88; Si -3.63 1.46 -2.79; Si -1.00 1.20 -2.77; O -1.38 3.72 -1.21; O -4.01 3.96 -1.20; Zr -2.76 2.62 -0.02; Hf -0.14 4.93 0.02; O -1.87 0.93 0.70; O -4.50 1.60 0.71; O -3.84 3.98 1.27; O -1.19 3.59 1.27; Zr -2.43 4.97 2.52; Hf -5.05 2.61 2.52; O -3.30 1.63 3.24; O -0.66 0.93 3.25; O -4.01 3.98 3.79; O -1.37 3.60 3.79; Hf -0.14 4.95 5.05; Zr -2.76 2.61 5.06; O -1.90 0.90 5.76; O -4.53 1.61 5.79; O -3.83 3.98 6.33; O -1.18 3.59 6.33; Zr -2.43 4.97 7.59; Hf -5.05 2.62 7.59; O -3.29 1.64 8.29; O -0.67 0.93 8.32; O -4.01 3.99 8.86; O -1.36 3.60 8.86; Zr -2.76 2.61 10.12; Hf -0.14 4.96 10.12; O -1.90 0.90 10.82; O -4.53 1.61 10.85; O -3.83 3.98 11.39; O -1.19 3.59 11.40; Zr -2.43 4.96 12.65; Hf -5.05 2.63 12.65; O -3.28 1.65 13.34; O -0.65 0.92 13.36; O -4.00 3.99 13.93; O -1.36 3.59 13.93; Hf -0.15 4.98 15.17; Zr -2.78 2.59 15.18; O -1.90 0.89 15.86; O -4.54 1.64 15.88; O -3.86 4.01 16.49; O -1.22 3.57 16.49; Hf -5.01 2.71 17.72; Zr -2.34 4.88 17.74; O -0.97 1.22 18.41; O -3.58 1.39 18.42; H -3.68 3.78 18.74; Si -0.96 3.80 20.06; Si -0.92 1.35 20.14; Si -3.60 1.32 20.15; Si -3.52 3.89 20.32; Co -4.94 0.07 21.39; Co -2.28 2.52 21.40; Si -0.98 3.81 22.85; Si -3.61 1.30 22.89; Si -3.61 3.81 22.90; Si -0.99 1.29 22.90; Co -2.30 0.02 24.25; Co -4.92 2.57 24.25"}}, "polarised_downwards": {"outcome": "It stays polar, with 102% of the bulk's polarisation across its middle.", "between_the_outermost_cation_planes_A": 17.7, "barriers_at_the_bottom_and_top_eV": {"HSE06's edges on r²SCAN+rVV10's line-up": {"for_electrons": [1.95, 1.81], "for_holes": [3.79, 3.93]}, "r²SCAN+rVV10": {"for_electrons": [1.52, 1.39], "for_holes": [3.06, 3.19]}, "PBEsol": {"for_electrons": [1.29, 1.13], "for_holes": [2.72, 2.88]}, "LDA": {"for_electrons": [1.22, 1.05], "for_holes": [2.74, 2.91]}, "RPBE": {"for_electrons": [1.36, 1.21], "for_holes": [2.76, 2.91]}, "TASK": {"for_electrons": [1.9, 1.76], "for_holes": [3.41, 3.55]}, "PBEsol_on_a_finer_k-mesh": {"for_electrons": [1.29, 1.12], "for_holes": [2.73, 2.89]}}, "upward_field_in_the_film_MV_per_cm": {"r²SCAN+rVV10": -0.8, "PBEsol": -0.9, "LDA": -1.0, "RPBE": -0.8, "TASK": -0.8}, "r²SCAN+rVV10_in_the_middle": {"upward_polarisation_of_its_structure_at_no_field_uC_per_cm2": -56.0, "upward_displacement_field_uC_per_cm2": -56.4, "strain_across_the_film_percent": -0.1}, "r²SCAN+rVV10_cation_planes_from_the_bottom": {"height_A": [0.0, 2.56, 5.07, 7.6, 10.13, 12.65, 15.19, 17.7], "cations'_offset_above_their_layer's_anions_A": [null, -0.29, -0.3, -0.3, -0.3, -0.3, -0.29, null], "that_offset_in_the_bulk_A": [-0.29, -0.29, -0.29, -0.29, -0.29, -0.29, -0.29, -0.29], "states_at_the_Fermi_level_per_eV_and_cation": [0.17, 0.0056, 0.00045, 3.2e-05, 6.2e-06, 5.6e-05, 0.0011, 0.021], "cations'_mean_Bader_charge_e": [2.3, 2.66, 2.67, 2.67, 2.67, 2.67, 2.67, 2.59]}, "r²SCAN+rVV10_interfaces": {"bottom": {"outermost_cations_to_the_electrode's_first_plane_A": 2.31, "that_plane's_buckling_A": 0.07, "outermost_non-metals'_heights_beyond_those_cations_A": {"O": [0.61, 0.61]}, "contacts_from_the_film_to_the_electrode": [{"pair": "O–Si", "per_nm2": 7.6, "shortest_and_mean_A": [1.73, 1.73]}, {"pair": "Hf–Si", "per_nm2": 15.1, "shortest_and_mean_A": [2.82, 2.95]}, {"pair": "Zr–Si", "per_nm2": 15.1, "shortest_and_mean_A": [2.82, 2.93]}], "Bader_charge_of_the_electrode's_nearer_half_e_per_nm2": 1.63, "outermost_non-metals'_mean_Bader_charges_e": {"O": -1.49}, "search": "PET-MAD relaxed 192 structures, and DFT tried 3. In J/m² over the chosen one they had 0.00, 0.24, 0.01 in r²SCAN+rVV10, roughly, and 0.00, 0.15, 0.22 on PET-MAD."}, "top": {"outermost_cations_to_the_electrode's_first_plane_A": 2.93, "that_plane's_buckling_A": 0.09, "outermost_non-metals'_heights_beyond_those_cations_A": {"H": [1.46], "O": [1.22, 1.27]}, "contacts_from_the_film_to_the_electrode": [{"pair": "H–Si", "per_nm2": 3.8, "shortest_and_mean_A": [1.54, 1.54]}, {"pair": "O–Si", "per_nm2": 7.6, "shortest_and_mean_A": [1.68, 1.68]}, {"pair": "Zr–Si", "per_nm2": 3.8, "shortest_and_mean_A": [3.07, 3.07]}, {"pair": "Hf–Si", "per_nm2": 11.4, "shortest_and_mean_A": [3.32, 3.35]}], "Bader_charge_of_the_electrode's_nearer_half_e_per_nm2": 6.6, "outermost_non-metals'_mean_Bader_charges_e": {"H": -0.68, "O": -1.49}, "search": "PET-MAD relaxed 192 structures, and DFT tried 2. In J/m² over the chosen one they had 0.00, 0.28 in r²SCAN+rVV10, roughly, and 0.00, 0.21 on PET-MAD."}}, "r²SCAN+rVV10_structure": {"formula": "O32Zr8Hf8H1Si16Co6", "cell_A": [[0.002, 5.035, 0.0], [-5.245, 0.0, 0.0], [-0.023, 2.348, 31.073]], "atoms_x_y_z_A": "Co -0.29 2.51 -6.40; Co -2.90 0.03 -6.40; Si -4.21 3.78 -5.05; Si -1.59 3.78 -5.04; Si -1.59 1.27 -5.01; Si -4.21 1.27 -5.00; Co -0.28 5.02 -3.59; Co -2.90 2.55 -3.58; Si -4.22 3.81 -2.34; Si -1.62 3.81 -2.34; Si -1.57 1.28 -2.28; Si -4.22 1.29 -2.27; O -4.27 3.84 -0.61; O -1.63 3.71 -0.61; Zr -2.88 0.21 -0.01; Hf -0.26 2.33 0.01; O -1.38 1.05 1.24; O -4.03 1.49 1.24; O -0.70 3.41 1.91; O -3.32 4.20 1.95; Zr -2.48 2.47 2.56; Hf -5.09 0.08 2.56; O -1.26 1.06 3.80; O -3.91 1.48 3.80; O -4.61 4.16 4.41; O -1.98 3.39 4.44; Zr -2.82 0.10 5.07; Hf -0.20 2.43 5.08; O -4.05 1.48 6.33; O -1.40 1.07 6.34; O -0.70 3.43 6.92; O -3.33 4.18 6.94; Zr -2.48 2.45 7.59; Hf -5.10 0.11 7.60; O -1.25 1.07 8.87; O -3.89 1.47 8.87; O -4.59 4.15 9.44; O -1.96 3.41 9.46; Zr -2.82 0.10 10.12; Hf -0.20 2.44 10.13; O -1.41 1.08 11.40; O -4.05 1.48 11.40; O -0.71 3.44 11.96; O -3.34 4.18 11.99; Zr -2.48 2.45 12.65; Hf -5.10 0.12 12.66; O -1.24 1.08 13.93; O -3.89 1.48 13.93; O -1.95 3.42 14.50; O -4.59 4.15 14.50; Zr -2.82 0.08 15.19; Hf -0.20 2.45 15.19; O -1.40 1.08 16.45; O -4.04 1.48 16.46; O -3.37 4.12 17.03; O -0.75 3.44 17.04; Hf -5.11 0.14 17.65; Zr -2.48 2.41 17.76; O -1.29 0.97 18.92; O -3.92 1.32 18.97; H -4.42 3.77 19.16; Si -1.83 3.42 20.59; Si -1.29 0.77 20.60; Si -4.03 1.31 20.65; Si -4.61 3.93 20.68; Co -2.93 4.91 21.85; Co -0.29 2.32 21.86; Si -1.63 3.61 23.27; Si -1.61 1.09 23.33; Si -4.24 3.62 23.33; Si -4.23 1.10 23.33"}}, "run_times": ["r²SCAN+rVV10 relaxation of the film's bulk crystal in VASP (12 atoms): 974 s on 32 vCPUs (AMD EPYC).", "r²SCAN+rVV10, PBEsol, LDA, RPBE, TASK band edges of the film's bulk crystal in VASP (12 atoms): 110 s on 32 vCPUs (AMD EPYC).", "HSE06 band edges of the film's bulk crystal in VASP (12 atoms): 2,856 s on 32 vCPUs (AMD EPYC).", "r²SCAN+rVV10 Berry phases and PBEsol optical permittivity of the film's bulk crystal in VASP (12 atoms): 1,084 s on 32 vCPUs (AMD EPYC).", "r²SCAN+rVV10 relaxation of an electrode's bulk crystal in VASP (12 atoms): 708 s on 16 vCPUs (AMD EPYC).", "r²SCAN+rVV10 relaxation and single points of a molecule in VASP (2 atoms): 117 s on 16 vCPUs (AMD EPYC).", "search for an interface's structure with the learned potential PET-MAD, 4 runs (46 to 47 atoms): 269 to 328 s each on 32 vCPUs (AMD EPYC, Intel Xeon).", "first relaxation of a capacitor with the learned potential PET-MAD, 12 runs (58 to 71 atoms): 12 to 22 s each on 8 vCPUs (AMD EPYC, Intel Xeon).", "r²SCAN+rVV10 relaxation of a capacitor in VASP, with steps from PET-MAD, 12 runs (58 to 71 atoms): 458 to 1,868 s each on 32 vCPUs (AMD EPYC, Intel Xeon).", "r²SCAN+rVV10 single point of a capacitor in VASP, with Bader charges by critic2, 3 runs (70 to 71 atoms): 395 to 522 s each on 32 vCPUs (AMD EPYC).", "PBEsol, LDA, RPBE single points of a capacitor in VASP, 3 runs (70 to 71 atoms): 386 to 490 s each on 32 vCPUs (AMD EPYC, Intel Xeon).", "PBEsol single point of a capacitor in VASP, 3 runs (70 to 71 atoms): 251 to 307 s each on 32 vCPUs (AMD EPYC, Intel Xeon).", "r²SCAN+rVV10 single point of a capacitor with spin in VASP, 3 runs (70 to 71 atoms): 841 to 1,090 s each on 32 vCPUs (Intel Xeon).", "TASK single point of a capacitor in VASP, 3 runs (70 to 71 atoms): 278 to 354 s each on 32 vCPUs (AMD EPYC, Intel Xeon).", "r²SCAN+rVV10 band edges and Berry phase of a crystal that repeats the film's middle in VASP, 3 runs (12 atoms): 78 to 95 s each on 32 vCPUs (AMD EPYC, Intel Xeon)."]}